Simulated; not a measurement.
{"series": "Ions by the loss of NHMe from P(NHMe)X2, in the gas", "what_changes": "the ligand X", "about": "These values are gathered from the members' own records, and the series may have further members that aren't given here. A pair of members is compared in the methods that have both. The methods disagree on it if two put it in opposite orders, each by more than any stated margin, and it's otherwise too close to tell if one is within that margin. Signs are counted likewise. A percentage is null where the mean size is within the margin. Agreement between methods doesn't show that they're right.", "quantities": [{"quantity": "the threshold at 0 K of dissociative attachment, with the electron on what is lost, in eV", "methods_and_checks": ["A threshold is the least energy that an electron has to bring for the parts at rest, with no barrier or resonance calculated, and a negative one means that the step gives out energy. Single points in PySCF, in a triple-zeta basis with diffuse functions (quadruple zeta for CCSD(T)), on ωB97X-D3(BJ) structures, with a shared spin–orbit shift and, unless the value is vertical, zero-point energy. A member may never have been made. Each ion has the lowest form that any start reached. Other isomers weren't searched for, and may lie lower. Thresholds of attachment aren't checked against measurements."], "members": [{"member": "e⁻ + PH2(NHMe) → PH2 + NHMe⁻ (X = H)", "ωB97M-V": 2.7, "PBE0-D3(BJ)": 2.67, "r²SCAN-D4": 2.5, "B2GP-PLYP-D3(BJ)": 2.63, "CCSD(T)": 2.59}, {"member": "e⁻ + PMe2(NHMe) → PMe2 + NHMe⁻ (X = Me)", "ωB97M-V": 2.86, "PBE0-D3(BJ)": 2.79, "r²SCAN-D4": 2.63, "B2GP-PLYP-D3(BJ)": 2.78, "CCSD(T)": 2.78}, {"member": "e⁻ + PCl2(NHMe) → PCl2 + NHMe⁻ (X = Cl)", "ωB97M-V": 2.97, "PBE0-D3(BJ)": 2.91, "r²SCAN-D4": 2.78, "B2GP-PLYP-D3(BJ)": 2.92, "CCSD(T)": 2.9}], "agreement": {"margin": 0.05, "all methods": {"on_each_member's_sign": {"agree": 3, "disagree": 0}, "on_each_pair's_order": {"agree": 3, "disagree": 0}}, "PBE0-D3(BJ) against ωB97M-V": {"on_each_member's_sign": {"agree": 3, "disagree": 0}, "on_each_pair's_order": {"agree": 3, "disagree": 0}, "mean_difference": -0.0533, "mean_absolute_difference_as_percent_of_the_mean_size": 1.9, "mean_absolute_difference_in_changes_between_members_as_percent_of_their_mean_size": 14.8}, "r²SCAN-D4 against ωB97M-V": {"on_each_member's_sign": {"agree": 3, "disagree": 0}, "on_each_pair's_order": {"agree": 3, "disagree": 0}, "mean_difference": -0.207, "mean_absolute_difference_as_percent_of_the_mean_size": 7.3, "mean_absolute_difference_in_changes_between_members_as_percent_of_their_mean_size": 14.8}, "B2GP-PLYP-D3(BJ) against ωB97M-V": {"on_each_member's_sign": {"agree": 3, "disagree": 0}, "on_each_pair's_order": {"agree": 3, "disagree": 0}, "mean_difference": -0.0667, "mean_absolute_difference_as_percent_of_the_mean_size": 2.3, "mean_absolute_difference_in_changes_between_members_as_percent_of_their_mean_size": 11.1}, "CCSD(T) against ωB97M-V": {"on_each_member's_sign": {"agree": 3, "disagree": 0}, "on_each_pair's_order": {"agree": 3, "disagree": 0}, "mean_difference": -0.0867, "mean_absolute_difference_as_percent_of_the_mean_size": 3.0, "mean_absolute_difference_in_changes_between_members_as_percent_of_their_mean_size": 14.8}}}, {"quantity": "the threshold at 0 K of dissociative ionisation, in eV", "methods_and_checks": ["A threshold is the least energy that an electron has to bring for the parts at rest, with no barrier or resonance calculated, and a negative one means that the step gives out energy. Single points in PySCF, in a triple-zeta basis with diffuse functions (quadruple zeta for CCSD(T)), on ωB97X-D3(BJ) structures, with a shared spin–orbit shift and, unless the value is vertical, zero-point energy. A member may never have been made. Each ion has the lowest form that any start reached. Other isomers weren't searched for, and may lie lower. The check that follows covers only the members that are marked as within it. On 16 measured thresholds of dissociative ionisation (of halomethanes, three hydrides and three carbonyls), ωB97M-V is off by a mean of 0.25 eV (2.1%), which passes the limit of 3% that was set beforehand, as do its trends."], "members": [{"member": "e⁻ + PH2(NHMe) → PH2⁺ + NHMe + 2 e⁻ (X = H)", "ωB97M-V": 12.77, "PBE0-D3(BJ)": 12.93, "r²SCAN-D4": 12.91, "B2GP-PLYP-D3(BJ)": 12.79, "CCSD(T)": 12.82}, {"member": "e⁻ + PMe2(NHMe) → PMe2⁺ + NHMe + 2 e⁻ (X = Me)", "ωB97M-V": 11.01, "PBE0-D3(BJ)": 11.03, "r²SCAN-D4": 10.93, "B2GP-PLYP-D3(BJ)": 11.06, "CCSD(T)": 11.16}, {"member": "e⁻ + PCl2(NHMe) → PCl2⁺ + NHMe + 2 e⁻ (X = Cl)", "ωB97M-V": 11.85, "PBE0-D3(BJ)": 11.88, "r²SCAN-D4": 11.72, "B2GP-PLYP-D3(BJ)": 11.88, "CCSD(T)": 11.93}], "agreement": {"margin": 0.05, "all methods": {"on_each_member's_sign": {"agree": 3, "disagree": 0}, "on_each_pair's_order": {"agree": 3, "disagree": 0}}, "PBE0-D3(BJ) against ωB97M-V": {"on_each_member's_sign": {"agree": 3, "disagree": 0}, "on_each_pair's_order": {"agree": 3, "disagree": 0}, "mean_difference": 0.07, "mean_absolute_difference_as_percent_of_the_mean_size": 0.6, "mean_absolute_difference_in_changes_between_members_as_percent_of_their_mean_size": 8.0}, "r²SCAN-D4 against ωB97M-V": {"on_each_member's_sign": {"agree": 3, "disagree": 0}, "on_each_pair's_order": {"agree": 3, "disagree": 0}, "mean_difference": -0.0233, "mean_absolute_difference_as_percent_of_the_mean_size": 1.0, "mean_absolute_difference_in_changes_between_members_as_percent_of_their_mean_size": 15.3}, "B2GP-PLYP-D3(BJ) against ωB97M-V": {"on_each_member's_sign": {"agree": 3, "disagree": 0}, "on_each_pair's_order": {"agree": 3, "disagree": 0}, "mean_difference": 0.0333, "mean_absolute_difference_as_percent_of_the_mean_size": 0.3, "mean_absolute_difference_in_changes_between_members_as_percent_of_their_mean_size": 1.7}, "CCSD(T) against ωB97M-V": {"on_each_member's_sign": {"agree": 3, "disagree": 0}, "on_each_pair's_order": {"agree": 3, "disagree": 0}, "mean_difference": 0.0933, "mean_absolute_difference_as_percent_of_the_mean_size": 0.8, "mean_absolute_difference_in_changes_between_members_as_percent_of_their_mean_size": 5.7}}}, {"quantity": "the threshold at 0 K of dissociative attachment, with the electron on what remains, in eV", "methods_and_checks": ["A threshold is the least energy that an electron has to bring for the parts at rest, with no barrier or resonance calculated, and a negative one means that the step gives out energy. Single points in PySCF, in a triple-zeta basis with diffuse functions (quadruple zeta for CCSD(T)), on ωB97X-D3(BJ) structures, with a shared spin–orbit shift and, unless the value is vertical, zero-point energy. A member may never have been made. Each ion has the lowest form that any start reached. Other isomers weren't searched for, and may lie lower. Thresholds of attachment aren't checked against measurements."], "members": [{"member": "e⁻ + PH2(NHMe) → PH2⁻ + NHMe (X = H)", "ωB97M-V": 1.86, "PBE0-D3(BJ)": 1.8, "r²SCAN-D4": 1.63, "B2GP-PLYP-D3(BJ)": 1.89, "CCSD(T)": 1.81}, {"member": "e⁻ + PMe2(NHMe) → PMe2⁻ + NHMe (X = Me)", "ωB97M-V": 2.64, "PBE0-D3(BJ)": 2.58, "r²SCAN-D4": 2.43, "B2GP-PLYP-D3(BJ)": 2.63, "CCSD(T)": 2.59}, {"member": "e⁻ + PCl2(NHMe) → PCl2⁻ + NHMe (X = Cl)", "ωB97M-V": 1.73, "PBE0-D3(BJ)": 1.7, "r²SCAN-D4": 1.61, "B2GP-PLYP-D3(BJ)": 1.75, "CCSD(T)": 1.71}], "agreement": {"margin": 0.05, "all methods": {"on_each_member's_sign": {"agree": 3, "disagree": 0}, "on_each_pair's_order": {"agree": 2, "disagree": 0, "too_close_to_tell": 1}}, "PBE0-D3(BJ) against ωB97M-V": {"on_each_member's_sign": {"agree": 3, "disagree": 0}, "on_each_pair's_order": {"agree": 3, "disagree": 0}, "mean_difference": -0.05, "mean_absolute_difference_as_percent_of_the_mean_size": 2.4, "mean_absolute_difference_in_changes_between_members_as_percent_of_their_mean_size": 3.3}, "r²SCAN-D4 against ωB97M-V": {"on_each_member's_sign": {"agree": 3, "disagree": 0}, "on_each_pair's_order": {"agree": 2, "disagree": 0, "too_close_to_tell": 1}, "mean_difference": -0.187, "mean_absolute_difference_as_percent_of_the_mean_size": 9.0, "mean_absolute_difference_in_changes_between_members_as_percent_of_their_mean_size": 12.1}, "B2GP-PLYP-D3(BJ) against ωB97M-V": {"on_each_member's_sign": {"agree": 3, "disagree": 0}, "on_each_pair's_order": {"agree": 3, "disagree": 0}, "mean_difference": 0.0133, "mean_absolute_difference_as_percent_of_the_mean_size": 1.0, "mean_absolute_difference_in_changes_between_members_as_percent_of_their_mean_size": 4.4}, "CCSD(T) against ωB97M-V": {"on_each_member's_sign": {"agree": 3, "disagree": 0}, "on_each_pair's_order": {"agree": 3, "disagree": 0}, "mean_difference": -0.04, "mean_absolute_difference_as_percent_of_the_mean_size": 1.9, "mean_absolute_difference_in_changes_between_members_as_percent_of_their_mean_size": 3.3}}}]}